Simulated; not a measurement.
{"formula": "SrTm2O4", "space_group": "Pnma", "property": "surface energy and band edges", "of": {"face": "(1 0 0)", "termination": "half a plane of Sr, with O at 0.36 Å, O at 1.24 Å, Tm2O at 1.70 Å, O at 2.29 Å, O at 2.63 Å, Tm2O at 3.21 Å, O at 3.68 Å, O at 4.55 Å, 2 Sr at 4.95 Å and O at 5.35 Å beneath it as cut"}, "method": {"name": "r²SCAN on a slab, with HSE06 for the band edges that are marked so", "program": "our DFT code", "known_error": "In our tests on ten faces, ionisation energies were on average 0.4 eV off in HSE06 and 0.8 in r²SCAN, and up to 1.1 and 1.7 too low (MgO), and seven faces' affinities 0.3 and 0.4 eV off on average, and up to 0.9 and 1.2; the surface energy is untested."}, "notes": ["The band edges are the crystal's own, and leave out the face's states in the gap.", "The cut leaves half of one plane on each side, and a face that ends in a whole plane can have very different values.", "The cut breaks 15.3 Sr–O (2.59 to 2.82 Å) and 5.1 Tm–O (2.23 Å) bonds per nm², for the two new faces together.", "The band edges leave out the 4f levels of Tm, which may really lie in the gap and set the ionisation energy or the affinity.", "The slab is bare and stoichiometric. A learned potential (PET-OMat) chose its cut and starting positions, from which r²SCAN relaxed it, with its middle held. A reconstruction may have been missed.", "The remaining notes are on the crystal's structure and ground state.", "Tm is calculated as trivalent, with its 4f electrons held in the core, so their moment and levels are left out. Its PAW file is pslibrary's, regenerated with an added f projector that was set by agreement with VASP.", "Tm's empty 4f level may really lie below the conduction band, and narrow the gap.", "The gap in r²SCAN is usually too narrow, unless a real 4f level lies inside it."], "caution": "Some of these results are doubtful; see the notes after them.", "structure": {"cell": {"a": 9.966, "b": 3.344, "c": 11.744}, "sites": [["Sr", "4c", 0.2467, 0.25, 0.1504], ["Tm", "4c", 0.0745, 0.25, 0.388], ["Tm", "4c", 0.0781, 0.25, 0.8907], ["O", "4c", 0.0747, 0.25, 0.5764], ["O", "4c", 0.2898, 0.25, 0.8296], ["O", "4c", 0.3773, 0.25, 0.5201], ["O", "4c", 0.4827, 0.25, 0.2834]], "relaxed_in": "r²SCAN", "starting_structure": "a measured one from the Crystallography Open Database", "slab": {"atoms": 84, "thickness_A": 29.9, "surface_cell": {"a": 3.34, "b": 11.74, "gamma": 90.0}}}, "values": {"surface_energy_J_per_m2": 1.28, "ionisation_energy_eV": 4.19, "electron_affinity_eV": -0.19, "ionisation_energy_hse06_eV": 4.82, "electron_affinity_hse06_eV": -0.56, "gap_at_face_eV": 2.97, "empty_surface_states_below_conduction_bottom_eV": 1.41, "tensile_surface_stress_averaged_over_directions_N_per_m": -0.5, "outer_atoms_move_out_from_slab_middle_A": {"Sr": -0.22}}, "ground_state": {"method": "r²SCAN", "program": "our DFT code", "energy_above_hull_meV_per_atom": 0, "magnetic_order_without_4f_moments": "none"}, "notes_on_the_results": {"notes": ["The lowest of the face's empty states lies only 1.22 eV under the vacuum level, and so may reach well outside the face.", "Another cut of this face gives 1.26 J/m²."]}, "run_times": {"this_property": ["The learned potential PET-OMat, first guess at the structure, which DFT may not use (28 atoms): 8 s on 4 vCPUs (Intel Xeon).", "The learned potential PET-OMat, screening and relaxations of candidate slabs, 4 runs: from 2.2 min (at most 128 atoms, 1 face) to 11 min (at most 128 atoms, 13 faces) on 16 vCPUs (AMD EPYC), summing to 20 min.", "Our DFT code, r²SCAN relaxation in a fixed cell, 7 runs (cell with vacuum): from 26 s (28 atoms, 10 k-points, 6 steps) to 5.8 min (168 atoms, 6 k-points, 6 steps) on 16 vCPUs, summing to 17 min.", "Our DFT code, r²SCAN single point, 6 runs: from 20 s (28 atoms, 36 k-points) to 43 s (56 atoms, 8 k-points, cell with vacuum) on 4 vCPUs (AMD EPYC), summing to 2.8 min.", "Our DFT code, r²SCAN single point, 11 runs: from 15 s (56 atoms, 18 k-points) to 6.5 min (84 atoms, 68 k-points, cell with vacuum) on 16 vCPUs, summing to 14 min.", "Our DFT code, r²SCAN single point with band energies, 3 runs (cell with vacuum): from 46 s (56 atoms, 18 k-points, bands at 23 k-points) to 5.5 min (168 atoms, 6 k-points, bands at 14 k-points) on 16 vCPUs (AMD EPYC), summing to 8.5 min.", "Our DFT code, r²SCAN single point with band energies, 2 runs (28 atoms, bands at 1 k-point): 14 s (12 k-points) and 15 s (24 k-points) on 4 vCPUs.", "Our DFT code, HSE06 single point, 3 runs: from 76 s (28 atoms, 12 k-points) to 39 min (56 atoms, 8 k-points, cell with vacuum) on 16 vCPUs, summing to 43 min.", "Our DFT code, HSE06 single point (112 atoms, 4 k-points, cell with vacuum): 64 min on 32 vCPUs (AMD EPYC).", "Together these used 62 vCPU-hours.", "These runs were for 5 cuts of its faces together."]}}